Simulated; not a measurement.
{"formula": "NiMnV2O7", "space_group": "C2", "property": "dielectric response", "method": {"name": "r²SCAN+U (U = 2.4 eV on Ni, 1.7 eV on Mn and 1 eV on V) finite displacements for the vibrations and the Born charges, by forces and Berry phases, and HSE06 perturbation theory for the electronic permittivity, at 0 K, in its magnetic order", "program": "dft", "known_error": "In our tests of this method on magnetic insulators in which HSE06 gave a value, most of them with a U, the electronic permittivity was typically 5% from the measured one (12 crystals, whose mean errors reached 10%), and the static one typically 7% (15, many measured at room temperature, whose mean errors reached 21%)."}, "notes": ["Perturbation theory here doesn't take r²SCAN with spin, so the electronic permittivity is HSE06's, on the same structure.", "The indices and the reflectance, at normal incidence, hold well below the gap and above the vibrations, and the polarisability is by Clausius and Mossotti's relation. A single permittivity is a mean over directions, and the single index and the reflectance follow from the mean electronic permittivity. The principal indices are listed lowest first, and the birefringence is their spread.", "Tensors have x along a and y in the plane of a and b, and a Born tensor is that of the atom at its site's listed position, with a row for each direction of the field. An element's sites are numbered in the structure's order.", "The listed frequencies are harmonic, at Γ and transverse, with each degenerate set given once. Stability away from Γ wasn't calculated.", "The remaining notes are on the crystal's structure and ground state.", "In our tests on oxides, the gap in r²SCAN with a U missed measured ones by 0.5 eV on average, and was about as often too wide as too narrow.", "r²SCAN+U can choose the wrong magnetic order, or give one to a crystal that really has none."], "caution": "Some of these results are doubtful; see the notes after them.", "structure": {"cell": {"a": 6.437, "b": 8.61, "c": 4.966, "beta": 102.45}, "sites": [["Ni", "2a", 0, 0, 0], ["Mn", "2a", 0, 0.371, 0], ["V", "4c", 0.2407, 0.6738, 0.399], ["O", "2b", 0, 0.6416, 0.5], ["O", "4c", 0.0843, 0.1835, 0.2786], ["O", "4c", 0.2084, 0.8427, 0.2259], ["O", "4c", 0.2543, 0.0146, 0.8092]], "relaxed_in": "r²SCAN+U (U = 2.4 eV on Ni, 1.7 eV on Mn and 1 eV on V)", "starting_structure": "a calculated one from the Open Quantum Materials Database"}, "values": {"static_permittivity": null, "electronic_permittivity": 4.85, "ionic_permittivity": null, "refractive_index": 2.2, "principal_refractive_indices": [2.173, 2.2, 2.232], "birefringence": 0.06, "reflectance_below_the_gap": 0.141, "electronic_polarisability_Å3_per_formula_unit": 18.0, "static_permittivity_tensor": null, "electronic_permittivity_tensor": [[4.85, 0, -0.03], [0, 4.72, 0], [-0.03, 0, 4.98]], "born_charges_e": [{"site": "Ni", "mean": 2.61, "tensor": [[2.36, 0, -0.11], [0, 2.56, 0], [-0.26, 0, 2.9]]}, {"site": "Mn", "mean": 2.63, "tensor": [[2.33, 0, 0.13], [0, 2.77, 0], [0, 0, 2.8]]}, {"site": "V", "mean": 5.07, "tensor": [[6.44, 0.59, -0.31], [-0.06, 4.22, 0.1], [-0.45, -0.05, 4.55]]}, {"site": "O1", "mean": -2.92, "tensor": [[-6.84, 0, 1.85], [0, -0.66, 0], [2.21, 0, -1.26]]}, {"site": "O2", "mean": -2.28, "tensor": [[-2.44, 0.05, -1.27], [0.01, -1.17, 0.21], [-0.9, -0.04, -3.23]]}, {"site": "O3", "mean": -1.92, "tensor": [[-1.28, -0.09, 0.21], [0.16, -2.9, 1.46], [0.03, 1.53, -1.58]]}, {"site": "O4", "mean": -2.03, "tensor": [[-1.64, -0.18, 0.44], [-0.31, -2.49, 1.39], [0.35, 1.52, -1.95]]}], "infrared_active_frequencies_cm-1": [17, 100, 101, 132, 167, 173, 185, 197, 222, 256, 270, 282, 284, 297, 308, 348, 349, 368, 368, 386, 446, 474, 500, 640, 758, 765, 773, 860, 876, 904], "permittivity_that_each_adds": null, "other_optical_frequencies_cm-1": [], "highest_polar_longitudinal_frequency_cm-1": 1001}, "ground_state": {"method": "r²SCAN+U", "program": "dft", "energy_above_hull_meV_per_atom": 24, "magnetic_order": "antiferromagnetic"}, "notes_on_the_results": {"notes": ["The static permittivity is too unsure to count as a result. A polar vibration, at 17 cm⁻¹, is too near zero to tell whether the crystal would distort, since for such a vibration a real frequency under 32 cm⁻¹ can't be told from an imaginary one. As calculated, the static permittivity would be 10.5 along b, and from 13.6 to 871 in the plane of a and c, with a mean of 298. The polar vibrations' mean frequency, weighted by what each adds and taken over inverse squares, is only roughly 18 cm⁻¹.", "The lowest optical vibration's kinetic energy is 63% O and 31% V, and the highest one's 94% O.", "For comparison, the crystal was relaxed again and calculated wholly in PBEsol, with a U of 3.9 eV on Mn, 6.2 eV on Ni and 2.4 eV on V. Its volume there is 0.1% larger. Its gap on the k-mesh is then 1.61 eV. That gives a mean electronic permittivity of 5.68 and no firm static one, with the lowest vibration at 42 cm⁻¹. That relaxation, and any run in PBEsol with phonons or Berry phases, count in this record's times, but not in its values."]}, "run_times": {"this_property": ["r²SCAN+U finite-difference Γ-point phonons with their ground state (22 atoms, 75 k-points, spin-polarised): 14 min on 16 vCPUs (Intel Xeon).", "r²SCAN+U single point with Berry-phase polarisation, 37 runs (22 atoms, 108 k-points, spin-polarised): 24 s to 1.7 min each on 16 vCPUs, summing to 35 min.", "HSE06 single point (22 atoms, 18 k-points, spin-polarised): 36 s on 16 vCPUs (Intel Xeon).", "HSE06 DFPT permittivity and Born charges with their ground state (22 atoms, 18 k-points, further k-points of its own for the field's response, spin-polarised): 6.5 min on 32 vCPUs (Intel Xeon).", "PBEsol+U single point (22 atoms, 45 k-points, spin-polarised): 17 s on 4 vCPUs (AMD EPYC).", "PBEsol+U single point (22 atoms, 147 k-points, spin-polarised): 19 s on 16 vCPUs (Intel Xeon).", "PBEsol+U relaxation (22 atoms, 45 k-points, spin-polarised, 6 steps): 19 s on 16 vCPUs (Intel Xeon).", "PBEsol+U single point with band energies, 3 runs (22 atoms, 147 k-points, spin-polarised): from 39 s (bands at 90 k-points) to 56 s (bands at 26 k-points) on 16 vCPUs (Intel Xeon), summing to 2.3 min.", "PBEsol+U DFPT Γ-point phonons, permittivity and Born charges with their ground state (22 atoms, 60 k-points, further k-points of its own for the field's response, spin-polarised): 6.1 min on 16 vCPUs (Intel Xeon).", "PBEsol+U DFPT Γ-point phonons with their ground state (22 atoms, 256 k-points, spin-polarised): 20 min on 16 vCPUs (Intel Xeon).", "Together these used 24 vCPU-hours."]}}